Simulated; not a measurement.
{"formula": "MgZn2Cl6", "space_group": "Ibam", "property": "effective masses", "method": {"name": "r²SCAN+rVV10 without spin–orbit coupling or phonons, as the bare bands' conductivity masses, averaged over each edge's carriers at 300 K", "program": "The DFT code and BoltzTraP2 26.3.1", "known_error": "We have no test on bands as narrow as its holes', whose masses depend strongly on the functional, and whose real carriers often hop as small polarons, while in our tests the electrons' masses of 12 semiconductors were 8% off HSE06's."}, "notes": ["A carrier's mass is the harmonic mean over directions.", "The distance to the next band is the least at one k-point, among the states within 0.1 eV of the edge.", "Coordinates of k are in the reciprocal axes of the conventional cell.", "The remaining notes are on the crystal's structure and ground state.", "The gap of a halide in r²SCAN+rVV10 is typically 25 to 35% too narrow, by our tests."], "caution": "The crystal's structure or ground state is in some doubt; see the notes after the results.", "structure": {"cell": {"a": 6.06, "b": 12.889, "c": 12.235}, "sites": [["Mg", "4a", 0, 0, 0.25], ["Zn", "8j", 0.1174, 0.1752, 0], ["Cl", "8j", 0.2445, 0.3422, 0], ["Cl", "16k", 0.2453, 0.3977, 0.3465]], "relaxed_in": "r²SCAN+rVV10", "starting_structure": "a calculated one from the Alexandria database"}, "values": {"electron_mass_mₑ": 0.47, "electron_masses_by_direction_mₑ": {"along a": 0.44, "along c": 0.46, "along b": 0.5}, "electron_density_of_states_mass_mₑ": 0.46, "effective_density_of_conduction_states_at_300_K_per_cm3": 7.8e+18, "conduction_bottom_at": "Γ", "distance_to_the_next_conduction_band_eV": 0.95, "hole_mass_mₑ": 4.6, "hole_masses_by_direction_mₑ": {"along a": 3.3, "along c": 4.6, "along b": 7.6}, "hole_density_of_states_mass_mₑ": 5.5, "effective_density_of_valence_states_at_300_K_per_cm3": 3.2e+20, "valence_top_at": "zone-boundary point k = (0, 1, 0)", "distance_to_the_next_valence_band_eV": 0.0}, "ground_state": {"method": "r²SCAN+rVV10", "program": "dft", "energy_above_hull_meV_per_atom": 57, "magnetic_order": "none"}, "notes_on_the_results": {"notes": ["The remaining notes are on the crystal's structure and ground state.", "The crystal's relaxation moved far from the starting structure.", "The crystal's relaxation began in space group C2/c with 18 atoms in the primitive cell, and ended within 0.03 Å of the higher symmetry of space group Ibam."]}, "run_times": {"this_property": ["r²SCAN+rVV10 single point with band energies, 5 runs (18 atoms, 24 k-points): from 12 s (bands at 39 k-points) to 58 s (bands at 320 k-points) on 16 vCPUs (Intel Xeon), summing to 3.0 min.", "BoltzTraP2, band interpolation and Boltzmann transport (18 atoms, 12 bands, 441 irreducible k-points): 5 s on 4 vCPUs (AMD EPYC).", "Together these used 49 vCPU-minutes."]}}